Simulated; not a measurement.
{"material": "amorphous B₅₈Si₂₄Y₁₈ oxynitride with 43% N", "nominal_atomic_percent": {"B": 24.86, "N": 24.57, "O": 32.57, "Si": 10.29, "Y": 7.71}, "how_its_cells_were_made": "The learned potential PET-MAD-S 1.6 cooled 6 melts of about 99 atoms (starting temperature 3700 to 4200 K) at 100 to 120 K/ps, with its pressure corrected to DFT's, to 45% of their starting temperature, and then to 300 K in a few ps. VASP, in r²SCAN+rVV10 without spin, then relaxed each glass's atoms and volume at 0 K. Springs kept the hot anions from pairing. So fast a quench leaves more disorder than a real glass has, and the composition may really crystallise or unmix.", "caution": "Some of these results are doubtful; see the notes after them.", "cell": "Number 3 of 6. One cell's values scatter about the glass's.", "atoms_in_the_cell": {"B": 24, "N": 24, "O": 32, "Si": 10, "Y": 8}, "structure": {"method": "A learned potential's quench, last relaxed in r²SCAN+rVV10 by our DFT code.", "cubic_cell_side_angstrom": 10.563, "positions_angstrom": {"B": [[6.01, 7.54, 7.77], [0.05, 5.22, 10.28], [7.67, 6.64, 6.12], [3.34, 2.89, 9.42], [0.74, 1.98, 4.81], [8.58, 10.15, 2.68], [5.71, 4.26, 3.37], [4.08, 9.52, 1.0], [4.6, 2.01, 7.54], [0.41, 10.09, 1.68], [2.3, 0.33, 5.74], [6.5, 0.37, 7.71], [8.15, 7.87, 8.24], [2.15, 9.22, 7.6], [0.41, 8.56, 3.58], [0.21, 0.13, 7.1], [9.93, 0.04, 4.7], [2.39, 5.27, 9.39], [8.08, 3.75, 2.89], [9.41, 8.05, 9.54], [7.52, 6.04, 3.52], [8.02, 1.51, 4.05], [9.01, 5.64, 1.73], [4.2, 7.83, 2.74]], "N": [[9.6, 7.59, 8.11], [5.46, 1.12, 8.39], [3.91, 8.17, 1.37], [7.97, 8.09, 9.65], [7.96, 6.5, 2.2], [7.51, 2.15, 5.22], [7.54, 6.79, 4.75], [1.02, 0.26, 0.5], [7.09, 4.58, 3.49], [1.98, 1.78, 5.45], [10.33, 0.22, 8.48], [1.06, 9.17, 2.45], [7.88, 2.25, 2.73], [4.96, 7.31, 8.47], [7.21, 7.74, 7.09], [2.01, 2.4, 1.86], [8.52, 0.14, 4.04], [1.55, 10.25, 6.8], [3.52, 1.63, 10.18], [9.3, 4.33, 2.41], [2.73, 5.62, 8.08], [3.62, 2.87, 8.03], [5.69, 0.76, 3.73], [2.83, 4.06, 10.12]], "O": [[4.95, 9.87, 10.53], [4.88, 2.1, 6.13], [5.97, 1.45, 0.83], [8.3, 5.61, 6.86], [4.29, 6.49, 5.98], [6.3, 10.54, 6.34], [10.4, 8.65, 10.29], [1.38, 5.98, 10.11], [9.62, 10.44, 1.83], [10.34, 9.23, 4.58], [3.46, 0.06, 1.69], [1.85, 5.09, 2.11], [9.99, 5.06, 8.99], [7.53, 9.43, 2.29], [7.68, 0.1, 8.29], [8.78, 1.46, 10.38], [3.28, 10.32, 5.01], [0.42, 7.18, 3.53], [3.24, 7.14, 3.49], [2.47, 4.98, 4.9], [9.9, 0.49, 6.1], [4.78, 5.14, 3.76], [0.18, 1.08, 3.92], [0.09, 3.2, 5.02], [0.14, 5.3, 6.49], [9.87, 6.04, 0.69], [0.38, 3.87, 0.28], [2.83, 8.22, 7.04], [8.88, 2.48, 8.0], [1.98, 9.27, 8.99], [5.45, 8.02, 3.2], [5.24, 3.1, 2.75]], "Si": [[3.69, 5.97, 4.58], [6.22, 1.78, 2.41], [3.64, 6.87, 7.48], [1.89, 3.88, 1.03], [5.06, 0.92, 10.09], [9.83, 5.98, 7.67], [2.47, 1.12, 0.85], [6.07, 1.31, 5.33], [8.89, 1.11, 8.84], [0.65, 9.94, 9.65]], "Y": [[9.92, 2.18, 1.41], [3.42, 1.4, 3.69], [0.48, 5.13, 3.92], [6.66, 7.95, 0.97], [2.04, 3.87, 6.73], [8.84, 3.48, 6.28], [1.65, 7.25, 1.46], [6.81, 9.02, 4.53]]}}, "density": {"method": "The volume that VASP's r²SCAN+rVV10 gave after the learned potential's quench.", "known_error": "It was 4% from the measured density (root mean square) in 45 oxide glasses and dense films.", "g_per_cm3": 2.96}, "thermal_conductivity": {"method": "Calculated by the harmonic theory of Allen and Feldman, in r²SCAN+rVV10 without spin, by our plane-wave PAW DFT code. That relaxed the cell's atoms again at its volume, to 0.003 eV/Å, and found its force constants by perturbation theory, at 500 eV and Γ. They were interpolated to 4×4×4 wavevectors, with the long-ranged forces of the Born charges. A mode's diffusivity sums its couplings to the others by the heat flux, and we gave that sum's delta function a Gaussian's standard deviation of 1.9 meV, which is four spacings of the lower half of the modes. The modes have Bose–Einstein statistics, and the structure is frozen at every temperature. Anharmonicity, the long free paths of sound waves, any electrons' heat and a film's interfaces are left out.", "known_error": "It usually reads low, and it failed its check on films. For about 55 bulk oxide glasses at room temperature, it gave a median 0.8 of the measured value, and 0.65 to 1.1 for eight in ten. About a quarter of those were measured as diffusivities, which we multiplied by our own heat capacities. For 19 oxide and nitride films the median was 0.8 too, but that range was 0.5 to 1.6, and it predicted the changes between one laboratory's films no better than assuming none. In–Zn and In–Ga–Zn oxides read 0.45 to 0.75, and no oxide of Hf or Zr could be checked. Other temperatures are nearly unchecked, and the cold values can be much lower still, as Si₃N₄'s was at 100 K.", "at_300_k_w_per_m_k": 0.758, "along_x_y_and_z_at_300_k_w_per_m_k": [0.696, 0.668, 0.91], "by_temperature_w_per_m_k": {"100 K": 0.359, "150 K": 0.5, "200 K": 0.608, "250 K": 0.691, "300 K": 0.758, "400 K": 0.856, "500 K": 0.921, "600 K": 0.965}}, "dielectric_response": {"method": "Perturbation theory in r²SCAN+rVV10 by our DFT code, on a shifted 2×2×2 mesh, with the ions' part from the harmonic modes at Γ. One soft mode can dominate that part in a cell.", "known_error": "These weren't themselves checked against measurements. In 356 oxide cells both constants were a median 2% above those of a method in VASP, whose static constant erred by about 25% against measured oxides. That one was 1.6 to 1.8 times too high for five of nine films with much La or Zr, and only 0.4 to 0.6 of the four highest measured constants, those of Nb₂O₅, SrTa₂O₆, LaLuO₃ and a bismuth borate.", "electronic_dielectric_constant": 3.19, "static_dielectric_constant": 7.88, "mean_born_charges_e": {"B": 2.1, "N": -2.15, "O": -1.91, "Si": 3.29, "Y": 3.66}}, "notes_on_the_results": {"caution": ["In this cell, as last relaxed in r²SCAN+rVV10 by our DFT code, boron has only two neighbours within 2 Å at 1 of 24 sites. The learned potential's fast quench often leaves such atoms, which a real glass needn't have. In r²SCAN+rVV10, cells with them typically have a harmonic mode at 1,800 to 2,100 cm⁻¹, which cells without them lack."]}, "run_times": ["r²SCAN+rVV10 relaxation, perturbation theory with a field and Allen–Feldman sums in our DFT code (98 atoms): 346 s on 16 vCPUs (AMD EPYC)."]}